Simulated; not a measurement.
{"material": "amorphous Hf₃₇Zr₃₃Al₃₀ oxynitride with 15% N", "family": "amorphous high-κ oxides", "design": {"base": "Zr", "second": "Hf", "second_percent": 37, "third": "Al", "third_percent": 30, "fourth": null, "fourth_percent": 0, "nitrogen": 15}, "nominal_atomic_percent": {"Al": 11.03, "Hf": 13.6, "N": 9.49, "O": 53.76, "Zr": 12.13}, "method": "One cell of this glass, which learned potentials quenched from the melt and DFT then relaxed. One cell's values scatter about the glass's. Springs kept the hot anions from pairing. So fast a quench leaves more disorder than a real glass has, and the composition may really crystallise or unmix. VASP then calculated the cells in r²SCAN+rVV10 at one k-point, without spin. A cell counts as relaxed if no force is over 0.15 eV/Å. A learned potential proposes how the ions follow a strain or a field, and directions in which it slides are pinned. That can leave one cell's modulus a fifth too high. The moduli are Voigt's averages, an upper bound. Neighbours are counted within 1.32 times the cation's usual distance to its three nearest anions, and their means are over the cations. The mean bond length averages each kind of bond's median. The formation energy is from the elements' crystals and molecules, whose runs had their own cutoff and k-meshes, with no correction. The electrons' responses are plain r²SCAN's. The spectrum is of independent electrons on a finer mesh, with the empty bands raised by HSE06's shift. Tauc's line is fitted where α is 30,000 to 200,000 per cm, and no gap is given where it ends well below the cells' lowest transitions. The index is at 633 nm, from ε∞ in a finite field, with that spectrum's dispersion.", "check_against_measurements": {"summary": "Against measurements on dense films and bulk glasses of oxides and oxynitrides, this method's mean error, and its root-mean-square error in a change, were: density 1% low and 5% (45 cases); Young's modulus 18% low and 21% (29 cases); index 1% high and 3% (34 cases); dielectric constant κ 3% low and 37% (76 cases); Tauc gap 13% low and 23% (31 cases, and 1 with no value). Over amorphous materials of all sorts, they were 1% high and 2% for 50 bond lengths, and 1% high and 13% for 53 coordination numbers. No formation energy or thermal conductivity was compared.", "properties": {"density": {"bar": "met", "least_change_taken_as_resolved": "12%"}, "Young's modulus": {"bar": "missed, with an error in a change of 21% (23% among films), against a bar of 11% and 64% for predicting no change", "least_change_taken_as_resolved": "26%"}, "refractive index": {"bar": "missed, with an error in a change of 4.1% among films, against a bar of 3.5% and 19% for predicting no change", "least_change_taken_as_resolved": "7%"}, "dielectric constant κ": {"bar": "missed, with an error in a change of 37% (45% among films), against a bar of 15% and 90% for predicting no change", "least_change_taken_as_resolved": "57%"}, "Tauc gap": {"bar": "missed, with an error in a change of 23%, against a bar of 9% and 39% for predicting no change", "least_change_taken_as_resolved": "26%"}, "mean bond length": {"bar": "missed, with an error in a change of 2.7% among films, against a bar of 2% and 22% for predicting no change", "least_change_taken_as_resolved": "4%"}, "mean coordination number": {"bar": "missed, with an error in a change of 13% (15% among films), against a bar of 10% and 69% for predicting no change", "least_change_taken_as_resolved": "17%"}}}, "known_limit": "In the comparison with measurements, five of nine films with much La or Zr had a calculated κ of 1.6 to 1.8 times the measured one, though two of LaLuO₃ had a third too little. So a rise in κ that comes from adding either may not be real.", "atoms_in_the_cell": {"Al": 10, "Hf": 14, "N": 10, "O": 52, "Zr": 12}, "density_g_per_cm3": 6.695, "youngs_modulus_gpa": 152.613, "mean_coordination": 5.667, "mean_bond_length_angstrom": 2.05, "formation_energy_ev_per_atom": -3.216, "static_dielectric_constant": 19.797, "refractive_index": 2.148, "tauc_gap_ev": 3.908, "bulk_modulus_gpa": 136.195, "shear_modulus_gpa": 58.105, "electronic_dielectric_constant": 4.431, "hse06_gap_between_levels_at_gamma_ev": 3.884, "failures": [], "structure_from_the_learned_potential": {"cubic_cell_side_angstrom": 10.626, "positions_angstrom": {"Al": [[9.601, 3.681, 2.474], [7.638, 5.926, 3.385], [5.58, 10.223, 1.439], [3.342, 8.441, 7.53], [2.104, 10.215, 5.676], [3.291, 2.374, 9.309], [4.722, 2.133, 1.022], [10.427, 9.864, 3.795], [2.586, 5.492, 8.02], [0.064, 5.184, 7.113]], "Hf": [[4.852, 10.472, 4.861], [8.829, 2.091, 8.229], [5.039, 3.6, 3.599], [8.908, 8.135, 1.781], [5.089, 7.377, 3.305], [3.011, 2.707, 6.041], [5.939, 7.658, 9.976], [10.283, 1.126, 1.075], [5.692, 4.075, 8.535], [2.533, 10.506, 2.007], [2.37, 5.965, 5.131], [8.399, 9.808, 9.951], [7.246, 6.994, 6.4], [10.41, 8.285, 6.886]], "N": [[1.703, 1.176, 6.548], [8.049, 7.708, 10.577], [9.781, 3.526, 6.869], [8.935, 10.145, 1.411], [6.196, 5.338, 10.092], [0.495, 3.178, 1.545], [9.949, 8.814, 8.855], [4.42, 8.668, 8.93], [8.57, 2.453, 1.521], [6.332, 9.703, 10.51]], "O": [[2.875, 10.564, 4.046], [5.977, 5.473, 3.564], [9.313, 6.395, 7.53], [1.438, 2.64, 9.113], [3.735, 4.914, 2.549], [6.782, 7.558, 8.154], [9.432, 3.118, 4.138], [3.697, 2.3, 2.619], [6.83, 0.045, 4.466], [3.173, 0.649, 8.82], [4.008, 3.08, 7.746], [0.587, 9.427, 5.301], [9.299, 0.485, 4.471], [2.376, 8.646, 1.634], [3.147, 7.275, 3.861], [4.92, 7.074, 1.18], [3.821, 5.142, 9.165], [0.65, 0.394, 2.751], [7.55, 0.329, 8.469], [1.855, 4.473, 6.719], [6.923, 3.025, 4.092], [3.149, 3.227, 0.333], [5.849, 7.707, 5.186], [8.339, 5.779, 4.972], [8.595, 5.126, 2.163], [5.693, 3.661, 1.459], [8.543, 8.657, 6.122], [1.356, 0.338, 0.223], [10.481, 7.077, 0.829], [4.579, 1.872, 5.066], [1.53, 2.816, 4.48], [5.1, 2.194, 9.802], [1.655, 9.175, 7.639], [9.827, 0.633, 7.098], [3.736, 4.404, 4.982], [6.624, 4.88, 6.888], [7.44, 3.167, 9.189], [3.147, 6.773, 6.969], [0.944, 5.657, 8.734], [4.093, 0.391, 0.83], [3.603, 9.37, 6.06], [2.07, 5.584, 0.777], [10.457, 8.224, 3.126], [1.205, 5.426, 3.511], [7.358, 7.574, 2.879], [7.628, 2.037, 6.525], [5.033, 9.403, 2.918], [0.629, 6.596, 6.048], [9.786, 1.019, 9.7], [6.123, 1.164, 2.029], [9.54, 4.65, 10.181], [5.748, 10.469, 6.794]], "Zr": [[2.117, 3.654, 2.706], [1.13, 0.332, 8.679], [4.316, 5.167, 0.612], [7.651, 4.119, 0.387], [7.784, 1.421, 3.145], [1.408, 7.041, 2.132], [7.725, 10.575, 6.304], [10.58, 1.933, 5.549], [5.174, 10.537, 8.884], [9.575, 6.888, 9.575], [0.959, 4.17, 10.367], [8.026, 3.862, 5.675]]}}, "structure_relaxed_by_dft": {"cubic_cell_side_angstrom": 10.624, "positions_angstrom": {"Al": [[9.604, 3.69, 2.484], [7.626, 5.923, 3.387], [5.579, 10.221, 1.438], [3.34, 8.435, 7.526], [2.109, 10.209, 5.669], [3.274, 2.362, 9.298], [4.707, 2.132, 1.009], [10.431, 9.868, 3.798], [2.597, 5.494, 8.014], [0.068, 5.187, 7.111]], "Hf": [[4.849, 10.471, 4.863], [8.837, 2.1, 8.24], [5.037, 3.58, 3.592], [8.913, 8.126, 1.798], [5.092, 7.373, 3.298], [3.008, 2.719, 6.035], [5.933, 7.655, 9.975], [10.287, 1.132, 1.082], [5.691, 4.068, 8.534], [2.534, 10.521, 1.997], [2.375, 5.963, 5.128], [8.405, 9.83, 9.958], [7.243, 6.992, 6.398], [10.409, 8.28, 6.881]], "N": [[1.714, 1.172, 6.539], [8.045, 7.744, 10.597], [9.788, 3.526, 6.877], [8.925, 10.155, 1.44], [6.202, 5.336, 10.096], [0.484, 3.183, 1.531], [9.955, 8.821, 8.863], [4.42, 8.668, 8.933], [8.576, 2.455, 1.532], [6.323, 9.714, 10.495]], "O": [[2.878, 10.552, 4.041], [5.966, 5.464, 3.548], [9.318, 6.397, 7.527], [1.421, 2.621, 9.109], [3.731, 4.899, 2.544], [6.813, 7.549, 8.171], [9.435, 3.119, 4.143], [3.682, 2.278, 2.604], [6.826, 0.048, 4.469], [3.162, 0.639, 8.812], [3.987, 3.097, 7.752], [0.585, 9.431, 5.308], [9.299, 0.471, 4.489], [2.378, 8.654, 1.621], [3.143, 7.268, 3.847], [4.914, 7.067, 1.183], [3.837, 5.161, 9.16], [0.653, 0.406, 2.761], [7.56, 0.336, 8.46], [1.857, 4.475, 6.712], [6.923, 3.024, 4.095], [3.152, 3.218, 0.313], [5.839, 7.709, 5.187], [8.319, 5.785, 4.976], [8.594, 5.131, 2.167], [5.678, 3.65, 1.456], [8.538, 8.65, 6.125], [1.364, 0.358, 0.233], [10.474, 7.08, 0.827], [4.577, 1.877, 5.061], [1.536, 2.819, 4.481], [5.093, 2.186, 9.787], [1.653, 9.16, 7.637], [9.85, 0.648, 7.124], [3.736, 4.404, 4.968], [6.628, 4.884, 6.898], [7.43, 3.163, 9.192], [3.162, 6.769, 6.956], [0.954, 5.654, 8.727], [4.096, 0.389, 0.813], [3.605, 9.368, 6.063], [2.062, 5.565, 0.785], [10.477, 8.232, 3.131], [1.206, 5.425, 3.512], [7.346, 7.57, 2.881], [7.65, 2.038, 6.527], [5.041, 9.399, 2.916], [0.633, 6.595, 6.042], [9.764, 1.01, 9.724], [6.113, 1.17, 2.027], [9.536, 4.639, 10.17], [5.749, 10.47, 6.79]], "Zr": [[2.107, 3.651, 2.691], [1.121, 0.314, 8.67], [4.32, 5.166, 0.615], [7.653, 4.112, 0.395], [7.783, 1.406, 3.143], [1.413, 7.045, 2.131], [7.73, 10.574, 6.307], [10.59, 1.931, 5.551], [5.173, 10.541, 8.891], [9.544, 6.896, 9.576], [0.951, 4.169, 10.35], [8.026, 3.861, 5.671]]}}, "run_times": ["melt and quench on the learned potential PET-MAD-S 1.6 (with VASP's single points, to correct its pressure), 6 runs (98 to 103 atoms): 4,944 to 9,598 s each on 4 vCPUs (AMD EPYC).", "r²SCAN+rVV10 relaxation in VASP, 6 runs (98 to 103 atoms): 290 to 956 s each on 16 vCPUs (AMD EPYC).", "r²SCAN response to a field in VASP, 4 runs (98 atoms): 1,344 to 1,897 s each on 16 vCPUs (AMD EPYC, Intel Xeon).", "r²SCAN+rVV10 force constants in VASP, 4 runs (98 atoms): 437 to 934 s each on 16 vCPUs (AMD EPYC, Intel Xeon).", "r²SCAN+rVV10 elastic constants in VASP, 6 runs (98 to 103 atoms): 635 to 1,197 s each on 16 vCPUs (AMD EPYC, Intel Xeon).", "HSE06 levels in VASP, 4 runs (98 atoms): 138 to 516 s each on 16 vCPUs (AMD EPYC, Intel Xeon).", "r²SCAN optical spectrum in VASP, 4 runs (98 atoms): 402 to 722 s each on 16 vCPUs (AMD EPYC, Intel Xeon)."]}